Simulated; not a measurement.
{"formula": "Ba2CuAg", "space_group": "Amm2", "property": "Bader charges", "method": {"name": "r²SCAN, with Bader's analysis of the density", "program": "our DFT code", "known_error": "In our tests on over 100 crystals, our DFT code's and VASP's mean charges of an element differed by 0.01 e in the median, and by about 0.3 e at most, in perchlorates, where our DFT code's match a calculation with all the electrons."}, "notes": ["A Bader charge is not an oxidation state: in a salt it's usually smaller, and in an alloy it also counts how the atoms share the space.", "Our own script averages the atoms' charges, and gives any maximum of the density on a bond between two like atoms of a non-metal or metalloid to those atoms.", "Electrons between the atoms, as in an electride, count as an atom's unless the density has a maximum there."], "values": {"mean_charges_e": {"Ba": 1.05, "Cu": -0.98, "Ag": -1.13}, "mean_basin_volumes_Å3": {"Ba": 34.5, "Cu": 32.8, "Ag": 36.9}}, "structure": {"cell": {"a": 4.741, "b": 4.653, "c": 12.568}, "sites": [["Ba", "2a", 0, 0, 0], ["Ba", "2b", 0.5, 0, 0.2743], ["Cu", "2a", 0, 0, 0.692], ["Ag", "2b", 0.5, 0, 0.5799]], "relaxed_in": "r²SCAN", "starting_structure": "a calculated one from the Alexandria database"}, "ground_state": {"method": "r²SCAN", "program": "our DFT code", "energy_above_hull_meV_per_atom": 48, "magnetic_order": "none"}, "notes_on_the_results": {"notes": ["The remaining notes are on the crystal's structure and ground state.", "Another structure of this formula, one from OQMD in space group Pmc2_1, lies 6 meV per atom below the crystal."]}, "run_times": {"this_property": ["Our DFT code, r²SCAN single point with Bader charges (4 atoms, 1,512 k-points): 38 s on 4 vCPUs (AMD EPYC)."]}}